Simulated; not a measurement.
{"material": "amorphous Ti₀.₆Sr₀.₄O₁.₆ on Si", "family": "amorphous insulators on silicon, germanium and other cubic channels", "design": {"channel": "Si", "host": "Ti", "guest": "Sr", "share": 0.4, "nitrogen": 0}, "what": "one cell of amorphous Ti₀.₆Sr₀.₄O₁.₆", "formula": "Sr16Ti24O64", "method": "Quenched from the melt with the learned potential PET-MAD, which also gave the vibrations, and relaxed with its cell in r²SCAN (our DFT code). The gap with vibrations is from one snapshot, so its difference from the gap at rest is noisy. A gap is at Γ. It passes over one filled level for every 20 anions, and up to as many empty ones that are spread over fewer than ten atoms. The optical permittivity is from r²SCAN in VASP.", "check_against_measurements": {"summary": "This method failed its check, against internal photoemission from one group on 12 channels and photoemission from seven groups on silicon. Between channels, a change in the insulator's conduction edge over the channel's valence edge was 0.68 eV off (root mean square), where 0.5 was allowed and predicting no change gives 0.70. A change of insulator was 0.69 eV off for electrons, against 0.64, and 0.87 for holes, against 0.92. Without silica, both were about twice as far off as predicting no change. Against internal photoemission, the conduction edges of insulators other than silica lay 0.5 eV too low on silicon, on average, and 0.5 eV too high on germanium. Barriers for holes were 0.7 eV too high on average, and Al₂O₃'s and HfO₂'s on silicon 0.9 to 2.3 eV too high. Nine of the alloy channels weren't compared, SiGe among them. The channel's gap, which the barrier for electrons subtracts, is unchecked, as are the density, the permittivity and the bonds.", "properties": {}}, "caveats": ["By our own rule, a cell is partly crystallised if its cations' strongest Bragg peak is over half a perfect crystal's. Glassy ones have 0.15 to 0.4 of it, and some lie between.", "The hybrid's gaps of these glasses can miss those of real films by about 2 eV either way. Silica's is 9.9 eV against a measured 8.9 (Afanas'ev and Stesmans, 2000)."], "quench_ps": 14.1, "partly_crystallised": false, "density_g_cm3": 3.699, "optical_permittivity_zz": 3.567, "gap_ev": {"r2scan": 3.733, "hse06": 4.989, "dielectric_dependent_pbe0": 6.058, "dielectric_dependent_pbe0_with_vibrations": 5.29}, "cations": {"Sr": {"anions_around": 6.688, "median_bond_angstrom": 2.579}, "Ti": {"anions_around": 4.875, "median_bond_angstrom": 1.895}}, "largest_force_left_ev_angstrom": 0.046, "structure_from_learned_potential": {"lattice_angstrom": [[11.771, 0.0, 0.0], [0.0, 11.771, 0.0], [0.0, 0.0, 11.771]], "sites_fractional": [["O", 0.6172, 0.6247, 0.5695], ["Sr", 0.8514, 0.8475, 0.5876], ["Ti", 0.5783, 0.974, 0.8719], ["O", 0.7979, 0.7401, 0.4156], ["Sr", 0.5859, 0.7291, 0.3961], ["O", 0.9246, 0.0441, 0.6327], ["O", 0.861, 0.9232, 0.082], ["Sr", 0.5836, 0.244, 0.9861], ["O", 0.9611, 0.2836, 0.9116], ["O", 0.1749, 0.3273, 0.8027], ["Ti", 0.5538, 0.9549, 0.151], ["O", 0.5381, 0.5072, 0.7522], ["O", 0.6631, 0.9179, 0.5103], ["O", 0.2602, 0.8212, 0.8065], ["Ti", 0.0597, 0.2475, 0.7645], ["Ti", 0.3645, 0.927, 0.3227], ["O", 0.0983, 0.2071, 0.6062], ["O", 0.7132, 0.0436, 0.8435], ["Ti", 0.3836, 0.1803, 0.4183], ["O", 0.9624, 0.8653, 0.3028], ["O", 0.4349, 0.5333, 0.3102], ["Sr", 0.8971, 0.1923, 0.2989], ["O", 0.7774, 0.0065, 0.3081], ["Ti", 0.2814, 0.3558, 0.1019], ["O", 0.8583, 0.7142, 0.1888], ["O", 0.2123, 0.8799, 0.3006], ["O", 0.0744, 0.6897, 0.3915], ["O", 0.0972, 0.6512, 0.0434], ["O", 0.026, 0.3191, 0.4035], ["O", 0.3875, 0.3036, 0.0012], ["Ti", 0.6553, 0.0198, 0.4058], ["Ti", 0.8549, 0.3858, 0.8234], ["Ti", 0.6359, 0.2981, 0.4226], ["O", 0.4875, 0.2936, 0.3682], ["O", 0.2208, 0.6648, 0.6047], ["O", 0.5581, 0.869, 0.0032], ["O", 0.0567, 0.8722, 0.5448], ["Ti", 0.5574, 0.4923, 0.6045], ["O", 0.3158, 0.0809, 0.3201], ["Sr", 0.9185, 0.7489, 0.9801], ["Ti", 0.028, 0.2793, 0.0565], ["O", 0.425, 0.4647, 0.5286], ["O", 0.2237, 0.9754, 0.9718], ["O", 0.9648, 0.6375, 0.5871], ["O", 0.4532, 0.1029, 0.5217], ["Ti", 0.913, 0.6906, 0.3363], ["Sr", 0.898, 0.0602, 0.9339], ["O", 0.5519, 0.8725, 0.7618], ["Ti", 0.4859, 0.5354, 0.1571], ["Ti", 0.1143, 0.5985, 0.5181], ["Sr", 0.7464, 0.1649, 0.6782], ["O", 0.0645, 0.6706, 0.8058], ["Ti", 0.3525, 0.4331, 0.3932], ["Ti", 0.1297, 0.3311, 0.5083], ["O", 0.1886, 0.9983, 0.6809], ["Sr", 0.1622, 0.0462, 0.1667], ["O", 0.075, 0.4547, 0.5893], ["O", 0.2521, 0.5866, 0.8667], ["Ti", 0.6174, 0.7263, 0.0725], ["Ti", 0.0667, 0.0369, 0.5815], ["O", 0.6978, 0.1613, 0.4668], ["O", 0.6617, 0.8435, 0.1938], ["O", 0.2816, 0.2856, 0.4742], ["O", 0.337, 0.5082, 0.0973], ["Ti", 0.146, 0.9544, 0.8377], ["Sr", 0.4183, 0.4825, 0.904], ["O", 0.8107, 0.5074, 0.7218], ["O", 0.1843, 0.226, 0.0755], ["Sr", 0.3982, 0.9361, 0.6356], ["O", 0.4047, 0.8895, 0.1725], ["O", 0.6592, 0.3723, 0.5577], ["Ti", 0.8222, 0.8783, 0.2145], ["Sr", 0.2894, 0.1656, 0.8922], ["Ti", 0.1064, 0.5467, 0.9409], ["Sr", 0.6423, 0.6846, 0.7789], ["Sr", 0.314, 0.7807, 0.0163], ["Sr", 0.7741, 0.493, 0.1758], ["O", 0.407, 0.8471, 0.4409], ["O", 0.5315, 0.9976, 0.3106], ["O", 0.4862, 0.6499, 0.0269], ["O", 0.9483, 0.3637, 0.1548], ["Sr", 0.865, 0.4466, 0.5185], ["O", 0.5992, 0.0792, 0.0897], ["O", 0.9082, 0.3018, 0.703], ["Ti", 0.2067, 0.6888, 0.758], ["O", 0.2056, 0.4939, 0.4245], ["O", 0.6115, 0.6311, 0.203], ["O", 0.0761, 0.0405, 0.4171], ["O", 0.7282, 0.3184, 0.8589], ["Sr", 0.0934, 0.4937, 0.2443], ["O", 0.9819, 0.1421, 0.1134], ["O", 0.9514, 0.5171, 0.8879], ["O", 0.137, 0.4253, 0.0374], ["O", 0.0152, 0.8971, 0.8716], ["Ti", 0.9234, 0.6163, 0.7373], ["O", 0.572, 0.4254, 0.1036], ["O", 0.9075, 0.5381, 0.3349], ["Ti", 0.0852, 0.8816, 0.3933], ["O", 0.7409, 0.3481, 0.3306], ["O", 0.4758, 0.0848, 0.8535], ["O", 0.721, 0.6725, 0.9825], ["O", 0.8409, 0.7367, 0.7667], ["O", 0.087, 0.1124, 0.8371], ["O", 0.286, 0.3546, 0.2547]]}, "structure_after_r2scan": {"lattice_angstrom": [[11.591, 0.253, 0.122], [0.253, 12.315, 0.348], [0.122, 0.348, 11.256]], "sites_fractional": [["O", 0.6064, 0.6086, 0.5879], ["Sr", 0.8409, 0.8768, 0.6345], ["Ti", 0.5873, 0.9465, 0.8497], ["O", 0.8151, 0.7513, 0.4556], ["Sr", 0.6066, 0.7429, 0.422], ["O", 0.9172, 0.0643, 0.6064], ["O", 0.8563, 0.9342, 0.0821], ["Sr", 0.5885, 0.2879, 0.0091], ["O", 0.9768, 0.2862, 0.9032], ["O", 0.2007, 0.2949, 0.7825], ["Ti", 0.5632, 0.982, 0.1405], ["O", 0.5248, 0.4699, 0.7734], ["O", 0.6573, 0.9369, 0.5222], ["O", 0.2402, 0.8215, 0.798], ["Ti", 0.0672, 0.2419, 0.7528], ["Ti", 0.3705, 0.9465, 0.3189], ["O", 0.1005, 0.2006, 0.592], ["O", 0.7237, 0.0031, 0.7975], ["Ti", 0.4008, 0.1825, 0.4085], ["O", 0.9709, 0.8654, 0.3021], ["O", 0.4237, 0.5269, 0.2883], ["Sr", 0.8996, 0.1909, 0.3169], ["O", 0.7732, 0.0157, 0.3112], ["Ti", 0.2896, 0.349, 0.0884], ["O", 0.8437, 0.7355, 0.2114], ["O", 0.2246, 0.8846, 0.3126], ["O", 0.0843, 0.7017, 0.4149], ["O", 0.0308, 0.6133, 0.0743], ["O", 0.0335, 0.3259, 0.3938], ["O", 0.388, 0.2837, 0.9809], ["Ti", 0.645, 0.04, 0.4126], ["Ti", 0.8533, 0.3676, 0.8195], ["Ti", 0.6417, 0.3098, 0.4179], ["O", 0.4967, 0.299, 0.3479], ["O", 0.2183, 0.6315, 0.6285], ["O", 0.575, 0.8813, 0.0073], ["O", 0.0562, 0.8811, 0.5594], ["Ti", 0.5603, 0.4765, 0.6182], ["O", 0.3069, 0.0843, 0.3454], ["Sr", 0.9079, 0.7701, 0.9792], ["Ti", 0.0325, 0.2748, 0.0589], ["O", 0.4349, 0.4512, 0.5288], ["O", 0.2021, 0.9679, 0.968], ["O", 0.9702, 0.6106, 0.6007], ["O", 0.489, 0.1134, 0.5155], ["Ti", 0.9199, 0.7033, 0.3558], ["Sr", 0.8738, 0.0788, 0.9347], ["O", 0.5424, 0.8325, 0.7724], ["Ti", 0.4922, 0.5429, 0.1337], ["Ti", 0.1182, 0.5806, 0.5276], ["Sr", 0.74, 0.1703, 0.6689], ["O", 0.033, 0.6729, 0.8263], ["Ti", 0.3623, 0.427, 0.3855], ["Ti", 0.1402, 0.3271, 0.5011], ["O", 0.1922, 0.0056, 0.6717], ["Sr", 0.1494, 0.0398, 0.1725], ["O", 0.0834, 0.4327, 0.5967], ["O", 0.2288, 0.5982, 0.8821], ["Ti", 0.6253, 0.7381, 0.1034], ["Ti", 0.0638, 0.0435, 0.5639], ["O", 0.7111, 0.1747, 0.4493], ["O", 0.6544, 0.8605, 0.2141], ["O", 0.3005, 0.2804, 0.4768], ["O", 0.3741, 0.4791, 0.0584], ["Ti", 0.131, 0.9569, 0.8238], ["Sr", 0.3315, 0.4358, 0.8214], ["O", 0.7919, 0.4944, 0.7309], ["O", 0.1873, 0.2216, 0.0848], ["Sr", 0.4046, 0.9436, 0.6348], ["O", 0.4038, 0.9436, 0.1521], ["O", 0.6643, 0.3615, 0.5659], ["Ti", 0.8206, 0.892, 0.2264], ["Sr", 0.2955, 0.1405, 0.8966], ["Ti", 0.0776, 0.5471, 0.9508], ["Sr", 0.6195, 0.6446, 0.8191], ["Sr", 0.3643, 0.8323, 0.9764], ["Sr", 0.7948, 0.5219, 0.1746], ["O", 0.4311, 0.8657, 0.4367], ["O", 0.5286, 0.0372, 0.298], ["O", 0.4938, 0.6761, 0.0355], ["O", 0.954, 0.3637, 0.152], ["Sr", 0.8676, 0.4423, 0.5188], ["O", 0.6157, 0.0939, 0.0593], ["O", 0.9077, 0.2989, 0.6909], ["Ti", 0.1786, 0.696, 0.7685], ["O", 0.2105, 0.4864, 0.4244], ["O", 0.6101, 0.64, 0.2278], ["O", 0.0684, 0.0361, 0.4], ["O", 0.7424, 0.2773, 0.8639], ["Sr", 0.0938, 0.4788, 0.2428], ["O", 0.9731, 0.1471, 0.115], ["O", 0.9431, 0.496, 0.8831], ["O", 0.1525, 0.4221, 0.0206], ["O", 0.9905, 0.909, 0.8395], ["Ti", 0.9011, 0.6022, 0.7482], ["O", 0.6117, 0.4559, 0.098], ["O", 0.9242, 0.5559, 0.3478], ["Ti", 0.0903, 0.8696, 0.4028], ["O", 0.7514, 0.3697, 0.3338], ["O", 0.4605, 0.0324, 0.823], ["O", 0.7297, 0.6761, 0.0117], ["O", 0.8116, 0.7167, 0.7735], ["O", 0.0754, 0.1107, 0.8304], ["O", 0.2887, 0.3565, 0.248]]}, "run_times": ["r²SCAN and HSE06 on the channel's crystal in our DFT code (8 atoms): 26 s on 16 vCPUs (Intel Xeon).", "melt, quench and vibrations of the glass with PET-MAD, 6 runs (104 atoms): 2,027 to 2,237 s each on 4 vCPUs (AMD EPYC).", "r²SCAN relaxation of the glass in our DFT code, 6 runs (104 atoms): 113 to 345 s each on 16 vCPUs (AMD EPYC).", "levels of the glass in our DFT code, once with HSE06 and twice with dielectric-dependent PBE0, 6 runs (104 atoms): 245 to 674 s each on 16 vCPUs (AMD EPYC, Intel Xeon).", "melt and quench of the insulator on the channel with PET-MAD, 10 runs (221 atoms): 773 to 1,249 s each on 16 vCPUs (AMD EPYC, Intel Xeon).", "r²SCAN relaxation of the stack in our DFT code, 10 runs (221 atoms): 210 to 404 s each on 16 vCPUs (AMD EPYC, Intel Xeon)."]}